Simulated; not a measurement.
{"title": "PH₂* → PH* + H*, at the two atoms of one dimer (Si–PH₂ and bare Si) on otherwise H-covered 3C-SiC(001)-2×1", "sort": "decomposition of an adsorbed fragment", "process": "epitaxy on 3C-SiC from the vapour, or its doping, pretreatment or contamination", "equation": "PH₂* → PH* + H*", "surface": "H-covered 3C-SiC(001)-2×1: rows of dimers, eight to a cell, on the face that ends in Si. Each dangling bond bears H, except at the reacting site. The site is the two atoms of one dimer (Si and Si), of which the first bears PH₂ and the second nothing. What it costs to uncover a site isn't counted. In the equation, * marks a group on the surface.", "series": [{"series": "decomposition of an adsorbed fragment, as the reaction changes (crystal: 3C-SiC; face: (001)-2×1; cover of the other sites: H; site: the two atoms of one dimer; other atom's group: nothing)", "what_changes": "the reaction", "here": "PH₂* → PH* + H*, at the two atoms of one dimer (Si–PH₂ and bare Si)"}, {"series": "decomposition of an adsorbed fragment, as the crystal changes (reaction: PH₂* → PH* + H*; face: (001)-2×1; cover of the other sites: H; site: the two atoms of one dimer; other atom's group: nothing)", "what_changes": "the crystal", "here": "3C-SiC, at the two atoms of one dimer (Si–PH₂ and bare Si)"}], "method": {"slab": "The slab has 7 atomic layers, and was built at the bulk's r²SCAN+rVV10 lattice constants. Its lowest two layers are held, as is the underside's ending of H on dimers. The top's reconstruction and cover were chosen, and weren't tested against others. For this record DFT relaxed all but the 48 held atoms of the slab's 145 (Si₆₄PC₄₈H₃₂), in a periodic cell of 12.31 by 12.31 Å at 90° (1.52 nm²) that is 22.5 Å high.", "dft": "Plane-wave PAW DFT in our DFT code, with a cutoff of 510 eV (around which the plane waves fade out), a 2×2 mesh of k-points shifted from Γ by 0.5 and 0.5 of a step, Gaussian smearing of 0.02 eV and a dipole correction. Structures were converged on r²SCAN+rVV10's own forces, to 0.03 eV/Å unless a doubt says otherwise, by our optimiser, in which a learned potential only chooses the next point. Each energy is then a single point with a search for lower electronic states, magnetic ones included. The values in HSE06-D3(BJ), rev-vdW-DF2, RPBE and ωB97M-V are such single points on r²SCAN+rVV10's structures, and not those methods' own minima or saddles. RPBE has no dispersion term, so can put a state that dispersion binds, as it does a large adsorbed molecule, far too high. The values on a finer k-mesh are single points on the same structures. VASP 6.6.1 repeated r²SCAN+rVV10's single points, with its own PAW datasets and a cutoff of 600 eV.", "search": "Paths were searched with the potential PET-MAD (PET-MAD-S 1.6, learned from r²SCAN without spin), with D3(BJ) added. From 1 choice of reacting atoms it relaxed 95 poses with the bonds half made, tried to climb from 3 of them to saddles, and drove the bonds from 10 other starts, and found 12 paths, repeats included. One of the lowest paths was then tried in DFT. Each saddle has a negative curvature in DFT, and was followed down on both sides. A lower path, or another reaction altogether, may exist.", "zero_point_terms": "They are harmonic, from the vibrations of 9 atoms at and around the reacting bonds, with all the others held. Each is for r²SCAN+rVV10's own states, and needn't suit a method whose value is between others.", "warnings": "The optimiser's points go through the program's interface for dynamics, which can warn of a trajectory's energy whenever the search jumps to an unrelated structure. A real change of electronic state at a given structure shows against its single point, and is then listed as a doubt."}, "known_errors": ["This sort of step missed our check against measurements. Against a barrier that we estimated from the measured lifetime of SiH₃ on Si(001) and an assumed prefactor, with zero-point terms added and the lowest of our mechanisms, r²SCAN+rVV10 was 0.34 eV too low (36% of its size). On the same structures the error was 0.34 eV (37%) in HSE06-D3(BJ), 0.53 eV (56%) in rev-vdW-DF2, 0.40 eV (43%) in RPBE.", "In 94 random steps of this kind, a second search with two to four times the tries found a path more than 0.1 eV lower, or one with no barrier, in 6, where barriers averaged 1.0 eV. Six slower ones hadn't ended, and neither search can find a mechanism that wasn't among its routes.", "On our structures, mostly of non-metals, VASP's single points repeated 133 of r²SCAN+rVV10's barriers to 0.008 eV on average (1% of their mean size), and 159 reaction energies to 0.012 eV (1%). A finer k-mesh moved such values by under 0.01 eV on average (under 1%), and by 0.17 eV at most.", "Energies are electronic ones, extrapolated to no smearing, with no zero-point, thermal or entropy terms and no spin–orbit coupling. They hold for this slab and coverage, and the slab's size wasn't varied for this case."], "reacting_bonds": {"site_and_mechanism": "the group's H moves to a surface Si atom that is bonded to its site", "bonds_to_form": ["H145–Si12"], "bonds_to_break": ["P143–H145"]}, "outcome": "One saddle was found on the path.", "values": [{"quantity": "barrier", "definition": "The energy of the saddle less that of the surface before the step.", "eV": {"r²SCAN+rVV10": 1.06, "HSE06-D3(BJ)": 1.06, "rev-vdW-DF2": 1.0, "RPBE": 1.0, "ωB97M-V": 1.24, "r²SCAN+rVV10 on a finer k-mesh": 1.06, "r²SCAN+rVV10 in VASP": 1.07}, "agreement": "The slab's 4 methods with dispersion span 0.24 eV, or 23% of r²SCAN+rVV10's value.", "zero_point_term_to_add_eV": {"r²SCAN+rVV10": -0.12}}, {"quantity": "reverse barrier", "definition": "The energy of the saddle less that of the path's end.", "eV": {"r²SCAN+rVV10": 1.36, "HSE06-D3(BJ)": 1.4, "rev-vdW-DF2": 1.28, "RPBE": 1.24, "ωB97M-V": 1.56, "r²SCAN+rVV10 on a finer k-mesh": 1.35, "r²SCAN+rVV10 in VASP": 1.37}, "agreement": "The slab's 4 methods with dispersion span 0.28 eV, or 21% of r²SCAN+rVV10's value.", "zero_point_term_to_add_eV": {"r²SCAN+rVV10": -0.09}}, {"quantity": "reaction energy", "definition": "The energy of the path's end less that of the surface before the step. It's negative where the step releases energy. The product is the minimum in which this path ends, and may not be the lowest.", "eV": {"r²SCAN+rVV10": -0.29, "HSE06-D3(BJ)": -0.34, "rev-vdW-DF2": -0.28, "RPBE": -0.24, "ωB97M-V": -0.32, "r²SCAN+rVV10 on a finer k-mesh": -0.29, "r²SCAN+rVV10 in VASP": -0.3}, "agreement": "The slab's 4 methods with dispersion agree on the sign, and span 0.06 eV, or 21% of r²SCAN+rVV10's value. RPBE, without dispersion, has the same sign as r²SCAN+rVV10.", "zero_point_term_to_add_eV": {"r²SCAN+rVV10": -0.03}}], "rate_constants": {"about": "log₁₀ of rates in s⁻¹ over one saddle at one site, by harmonic transition-state theory. Each takes its method's energies, and r²SCAN+rVV10's quantum vibrations of the atoms that the zero-point terms cover, with those under 50 cm⁻¹ raised to that. The spread is that of the methods with dispersion. It isn't the whole error, since tunnelling, other paths, anharmonic motion and the other atoms' entropy are left out. None is given where a barrier is too low for the theory, or from a molecule that the method binds by under 3kT. They haven't been checked against measurements, and aren't rates of growth or etching.", "tables": [{"of": "From the surface before the step over the saddle.", "rates": [{"celsius": 1100, "log10_per_second": {"r²SCAN+rVV10": 9.5, "HSE06-D3(BJ)": 9.5, "rev-vdW-DF2": 9.7, "RPBE": 9.7, "ωB97M-V": 8.8}, "spread_in_decades": 0.9}, {"celsius": 1350, "log10_per_second": {"r²SCAN+rVV10": 10.0, "HSE06-D3(BJ)": 10.0, "rev-vdW-DF2": 10.3, "RPBE": 10.2, "ωB97M-V": 9.5}, "spread_in_decades": 0.8}, {"celsius": 1600, "log10_per_second": {"r²SCAN+rVV10": 10.5, "HSE06-D3(BJ)": 10.5, "rev-vdW-DF2": 10.6, "RPBE": 10.6, "ωB97M-V": 10.0}, "spread_in_decades": 0.6}]}, {"of": "Backwards from the path's end over the saddle.", "rates": [{"celsius": 1100, "log10_per_second": {"r²SCAN+rVV10": 8.1, "HSE06-D3(BJ)": 8.0, "rev-vdW-DF2": 8.4, "RPBE": 8.5, "ωB97M-V": 7.4}, "spread_in_decades": 1.0}, {"celsius": 1350, "log10_per_second": {"r²SCAN+rVV10": 8.9, "HSE06-D3(BJ)": 8.7, "rev-vdW-DF2": 9.1, "RPBE": 9.2, "ωB97M-V": 8.2}, "spread_in_decades": 0.9}, {"celsius": 1600, "log10_per_second": {"r²SCAN+rVV10": 9.4, "HSE06-D3(BJ)": 9.3, "rev-vdW-DF2": 9.6, "RPBE": 9.7, "ωB97M-V": 8.9}, "spread_in_decades": 0.7}]}]}, "notes": ["The search met a form of the surface 0.06 eV below the one that it began from, and energies count from the lower. A state that doesn't share that form may be too high by about as much."], "states": {"about": "All of these are r²SCAN+rVV10's, unless a key names another method. An atom's number is its place in the cell, and a bonded neighbour is any atom within about 1.3 times the sum of the covalent radii, which at a saddle can be a mere contact. Energies count from the surface before the step, with any arriving gas far away. An imaginary wavenumber is from DFT's curvature along a direction that the optimiser's model gave, so its size is a lower limit. Stiff vibrations are the harmonic ones above 1300 cm⁻¹, of the atoms around the reacting bonds alone. Bader's charges are left out where their basins were doubtful, and on a slab with covalent bonds between like atoms, where their signs can mislead. Löwdin's are on another scale, and are too positive by the electrons that their orbitals miss, as their mean shows. Atoms' moments are Hirshfeld's. A slab's gap and edges are those of the whole thin slab at its k-points, surface states and underside included, so they aren't the material's own. Those points omit Γ, so they can overstate even the slab's gap, and serve only to compare states. The dipole is the whole cell's, and is positive where its positive end is on top.", "in_order": [{"state": "the surface before the step", "is": "a minimum", "energy_eV": 0.0, "lengths_Å": {"H145–Si12": 3.31, "P143–H145": 1.42}, "stiff_vibrations_per_cm": [2367, 2415], "bonded_neighbours_Å": {"Si12": "C28 1.89, C24 1.89, Si11 2.38", "P143": "H144 1.42, H145 1.42, Si11 2.28", "H145": "P143 1.42"}, "loewdin_charges_e": {"Si12": 0.49, "P143": -0.03, "H145": 0.04, "mean of all atoms": 0.04}, "moments_muB": {"cell": 1.0, "Si12": 0.57}, "gap_eV": {"r²SCAN+rVV10": 1.59, "HSE06-D3(BJ)": 1.99}, "band_edges_from_the_vacuum_eV": {"r²SCAN+rVV10": {"highest_filled": -5.1, "lowest_empty": -3.51}, "HSE06-D3(BJ)": {"highest_filled": -5.34, "lowest_empty": -3.35}}, "dipole_e_Å": 0.08}, {"state": "the path's start", "is": "a minimum", "energy_eV": 0.0, "lengths_Å": {"H145–Si12": 3.31, "P143–H145": 1.42}, "stiff_vibrations_per_cm": [2367, 2415], "bonded_neighbours_Å": {"Si12": "C28 1.89, C24 1.89, Si11 2.38", "P143": "H144 1.42, H145 1.42, Si11 2.28", "H145": "P143 1.42"}, "loewdin_charges_e": {"Si12": 0.49, "P143": -0.03, "H145": 0.04, "mean of all atoms": 0.04}, "moments_muB": {"cell": 1.0, "Si12": 0.57}, "gap_eV": {"r²SCAN+rVV10": 1.59, "HSE06-D3(BJ)": 1.99}, "dipole_e_Å": 0.08}, {"state": "the saddle", "is": "a saddle", "energy_eV": 1.06, "lengths_Å": {"H145–Si12": 1.82, "P143–H145": 1.74}, "angles_deg": {"P143–H145–Si12": 119}, "imaginary_wavenumber_per_cm": 1371, "stiff_vibrations_per_cm": [2357], "bonded_neighbours_Å": {"Si12": "H145 1.82, C28 1.88, C24 1.88, Si11 2.31", "P143": "H144 1.43, H145 1.74, Si11 2.29", "H145": "P143 1.74, Si12 1.82"}, "loewdin_charges_e": {"Si12": 0.58, "P143": -0.04, "H145": -0.02, "mean of all atoms": 0.04}, "moments_muB": {"cell": 1.0, "P143": 0.44, "Si12": 0.3}, "gap_eV": {"r²SCAN+rVV10": 1.38, "HSE06-D3(BJ)": 1.83}, "dipole_e_Å": 0.05}, {"state": "the path's end", "is": "a minimum", "energy_eV": -0.29, "lengths_Å": {"H145–Si12": 1.48, "P143–H145": 3.9}, "stiff_vibrations_per_cm": [2204, 2363], "bonded_neighbours_Å": {"Si12": "H145 1.48, C24 1.88, C28 1.88, Si11 2.40", "P143": "H144 1.42, Si11 2.23", "H145": "Si12 1.48"}, "loewdin_charges_e": {"Si12": 0.66, "P143": -0.07, "H145": -0.08, "mean of all atoms": 0.04}, "moments_muB": {"cell": 1.0, "P143": 0.7}, "gap_eV": {"r²SCAN+rVV10": 1.57, "HSE06-D3(BJ)": 2.12}, "dipole_e_Å": 0.03}]}, "structures": {"about": "Positions in Å of the reacting groups and the atoms that hold them, with the vacuum along +z. The slab is periodic in its plane, so two bonded atoms may be printed a cell apart. The minima and saddles are r²SCAN+rVV10's.", "the path's start": "Si11 6.52 6.15 13.83; Si12 8.90 6.16 13.77; C24 9.22 4.60 12.75; C28 9.22 7.71 12.75; P143 5.87 6.20 16.01; H144 5.05 5.04 15.99; H145 7.03 5.48 16.42", "the saddle": "Si11 6.55 6.16 13.72; Si12 8.86 6.15 13.72; C24 9.24 4.58 12.76; C28 9.23 7.73 12.76; P143 6.81 6.32 15.99; H144 6.95 4.91 16.10; H145 8.47 6.32 15.49", "the path's end": "Si11 6.50 6.16 13.81; Si12 8.89 6.16 13.78; C24 9.21 4.61 12.76; C28 9.21 7.71 12.76; P143 5.79 6.36 15.92; H144 5.90 4.96 16.13; H145 9.59 6.16 15.09"}, "run_times": ["relaxations with the learned potential PET-MAD and D3(BJ) (145 atoms): 37 s on 8 vCPUs (Intel Xeon).", "search for the step's paths with the learned potential PET-MAD and D3(BJ) (145 atoms): 1,427 s on 16 vCPUs (Intel Xeon).", "r²SCAN+rVV10 relaxation in our DFT code, with the learned potential PET-MAD choosing the steps (145 atoms): 188 s on 16 vCPUs (AMD EPYC).", "r²SCAN+rVV10 single point in our DFT code, with a search for lower electronic states, 4 runs (145 atoms): 137 to 400 s each on 16 vCPUs (AMD EPYC, Intel Xeon, Intel Xeon 6975P-C).", "r²SCAN+rVV10 search for saddles and their ends in our DFT code, with the learned potential PET-MAD choosing the steps (145 atoms): 1,781 s on 16 vCPUs (Intel Xeon).", "rev-vdW-DF2 single point in our DFT code, with a search for lower electronic states (145 atoms): 267 s on 16 vCPUs (Intel Xeon).", "RPBE single point in our DFT code, with a search for lower electronic states (145 atoms): 121 s on 16 vCPUs (Intel Xeon).", "HSE06-D3(BJ) single point in our DFT code, with a search for lower electronic states (145 atoms): 20 s on one H100.", "ωB97M-V single point in our DFT code, with a search for lower electronic states (145 atoms): 64 s on one H100.", "r²SCAN+rVV10 single point in our DFT code, with a search for lower electronic states (145 atoms): 219 s on 32 vCPUs (AMD EPYC).", "rev-vdW-DF2 single points on 3 structures in our DFT code, with a search for lower electronic states (145 atoms): 548 s on 16 vCPUs (AMD EPYC 9755).", "RPBE single points on 3 structures in our DFT code, with a search for lower electronic states (145 atoms): 420 s on 16 vCPUs (Intel Xeon).", "HSE06-D3(BJ) single points on 3 structures in our DFT code, with a search for lower electronic states (145 atoms): 57 s on one H100.", "ωB97M-V single points on 3 structures in our DFT code, with a search for lower electronic states (145 atoms): 201 s on one H100.", "r²SCAN+rVV10 single points on 3 structures in our DFT code, with a search for lower electronic states (145 atoms): 1,321 s on 32 vCPUs (Intel Xeon).", "r²SCAN+rVV10 force constants by finite differences in our DFT code, 4 runs (145 atoms): 1,006 to 3,348 s each on 16 vCPUs (AMD EPYC, AMD EPYC 9755, Intel Xeon)."]}